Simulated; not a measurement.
{"formula": "Ta3InC", "space_group": "Cmcm", "property": "optical response and colour of a metal", "method": {"name": "r²SCAN", "program": "dft", "known_error": "In our tests on 21 metals, its reflectance near 633 nm missed the measured one by 4 percentage points in the median, but by 19 to 28 in copper, TiN and AuAl₂, and in an earlier test by 38 in VN."}, "notes": ["The spectrum is that of independent particles, without local fields or spin–orbit coupling. The free electrons' damping isn't calculated, but taken as 0.1 eV. The transitions between bands are smeared by 0.1 eV, and their lifetimes, which would smooth peaks and dips, are left out.", "A reflectance is a flat surface's at normal incidence, and the colour is that of its mirror reflection in daylight. They and ε are means over polarisations. The film is free-standing and has that mean ε, and the sunlight is AM1.5G. The sphere is far smaller than the wavelength, and a value for a range is a mean over photon energy.", "The lowest plasmon is taken as the first energy at which ε₁ rises through zero with an ε₂ under 2, or under 5 if that zero is sharp. The strongest peak of energy loss can lie far higher. Over 8 eV ε₁ often grazes zero, so the plasmon can be many eV wide, and another zero could have counted. Its energy hasn't been tested against measurement."], "structure": {"cell": {"a": 3.059, "b": 11.402, "c": 9.198}, "sites": [["Ta", "4c", 0, 0.023, 0.25], ["Ta", "8f", 0, 0.3727, 0.0177], ["In", "4c", 0, 0.7519, 0.25], ["C", "4a", 0, 0, 0]], "relaxed_in": "r²SCAN", "starting_structure": "a guess, made by putting other elements into a known structure and scaling its cell"}, "values": {"unscreened_plasma_energy_of_free_electrons_eV": 3.33, "least_unscreened_plasma_energy_over_polarisations_eV": 3.13, "polarisation_of_plasmon_and_onset": "along a", "lowest_plasmon_eV": 19.84, "interband_onset_eV": null, "reflectance_percent": {"450 nm": 46, "550 nm": 51, "633 nm": 53, "650 nm": 53}, "permittivity_at_633_nm": {"ε1": 3.3, "ε2": 22}, "interband_ε2": {"0.5 eV": 45, "0.75 eV": 35, "1 eV": 33, "1.25 eV": 31, "1.5 eV": 25, "2 eV": 21, "3 eV": 15, "5 eV": 9.9}, "colour_CIELAB": {"L*": 77, "a*": 1, "b*": 5, "C*": 5}, "sunlight_absorbed_by_an_opaque_piece_percent": 46, "daylight_through_a_10_nm_film_percent": 24, "width_of_hyperbolic_range_eV": 0.0, "absorption_of_a_small_sphere_in_water_um2_per_um3": {"400 to 700 nm": 13, "700 to 1350 nm": 4.7}, "mean_interband_ε2_from_800_to_2500_nm": 33}, "ground_state": {"method": "r²SCAN", "program": "dft", "energy_above_hull_meV_per_atom": 115, "magnetic_order": "none"}, "notes_on_the_results": {"notes": ["The free electrons' plasma energy is 3.33 eV (3.6 along a, 3.2 along b and 3.1 along c). The plasmon is given for light polarised along a, where the crystal conducts best. That polarisation's ε₁ first rises through zero at 0.81 eV, but with an ε₂ of 40 that is too damped to count as a plasmon. The lowest zero that is sharp, or has little loss, is the plasmon at 19.84 eV.", "For light polarised along a, the ε₂ of the transitions between bands is already over 1 at 0.3 eV, the lowest energy that is looked at, so no onset is given. A clear window, in which it stays under 1 just above the plasmon, is looked for only where the plasmon lies under 5 eV.", "At 633 nm, by axis, ε is −1.9 + 27i along a, 9.6 + 20i along b and 2.1 + 19i along c. Depending on the polarisation, it reflects 60% along a, 49% along b and 52% along c, a contrast of 10 points by the unrounded values.", "The absorption of a small sphere of it in water has no strong, clear peak between 0.5 and 5 eV, but rises to 48 μm² per μm³ by 5 eV. The sphere's plasmon needs ε₁ near −3.5 and a small ε₂.", "From 3.90 eV to 5.71 eV, ε₁ is negative for one polarisation and positive for another, and that is the widest of several such stretches. But to count as hyperbolic it has to be larger in size than ε₂ in both, and no such range is 0.05 eV wide. Within that stretch it comes nearest at 4.72 eV, where ε is −2.7 + 11i along a, −0.13 + 11i along b and 2.6 + 10i along c."]}, "run_times": {"this_property": ["r²SCAN single point with independent-particle optics (10 atoms, 432 k-points, 216-point k-mesh for the optics, 137 bands, k·p interpolation between the k-points): 1.9 min on 4 vCPUs (AMD EPYC)."]}}